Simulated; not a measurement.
{"formula": "Ho2SiO4S", "space_group": "Pbcm", "property": "orbital make-up of the electronic states", "method": {"name": "r²SCAN, with Löwdin's projections of the states", "program": "our DFT code", "known_error": "In our tests on 61 crystals, our DFT code and VASP agreed within 0.05 eV on a centre and 1 point on a share nine times in ten, but another choice of orbitals often changes a share by 10 to 60% of itself, and typically moves a centre by 0.1 eV, or by 0.3 for an early metal's d and 0.7 for a metal's p."}, "notes": ["Our DFT code projects the states on free atoms' orbitals, made orthogonal by Löwdin's method, and our own script averages over energy, so counts and shares are approximate.", "A shell's centre is the mean energy of the middle 80% of its filled states, over all its element's atoms, and its marks are the means around their 10% and 90% points. Its count includes its share of the bonds, so a formally empty shell has one too.", "What a shell has below the lowest energy that is counted, as in the 2s bands of N, O and F, is left out, so its count can be short.", "Energies are from the valence-band top, and states are counted down to −12 eV. A shell may have gaps between its marks, so its centre is a mean and needn't be a level. Weight in a distant band can pull a mark far out, and the centre too.", "The shares of the highest filled and the lowest empty state are means over any states that are degenerate with them. Those within 0.3 eV can differ, since a flatter band nearby can outweigh that state.", "The rest of the states lies in shells that aren't named, such as most elements' outer s, or in no orbital, as between the atoms. Most metals' empty p shells aren't projected on, so their neighbours' counts and shares take in part of that weight.", "The d shell of Ho is wide enough to take in part of the neighbours' states, so its weight in the filled states can be too high.", "The remaining notes are on the crystal's structure and ground state.", "Ho is calculated as trivalent, with its 4f electrons held in the core, so their moment and levels are left out. Its PAW file is pslibrary's, regenerated with an added f projector that was set by agreement with VASP.", "The gap in r²SCAN is usually too narrow, but the 4f levels that are left out, above all Pr's and Tb's, can really lie inside a wide gap, and make the real one narrower still."], "structure": {"cell": {"a": 6.016, "b": 6.866, "c": 10.594}, "sites": [["Ho", "4c", 0.1129, 0.25, 0], ["Ho", "4d", 0.3482, 0.528, 0.25], ["Si", "4c", 0.6182, 0.25, 0], ["O", "8e", 0.2182, 0.5669, 0.0294], ["O", "8e", 0.455, 0.2395, 0.6224], ["S", "4d", 0.0384, 0.8295, 0.25]], "relaxed_in": "r²SCAN", "starting_structure": "a measured one from the Crystallography Open Database"}, "values": {"filled_shells": {"Ho 5d": {"electrons_per_atom": 1.3, "centre_eV": -4.92, "lower_mark_eV": -8.6, "upper_mark_eV": -2.0}, "Si 3p": {"electrons_per_atom": 0.9, "centre_eV": -6.93, "lower_mark_eV": -7.6, "upper_mark_eV": -5.6}, "O 2p": {"electrons_per_atom": 5.0, "centre_eV": -5.34, "lower_mark_eV": -7.7, "upper_mark_eV": -3.7}, "S 3p": {"electrons_per_atom": 4.8, "centre_eV": -2.02, "lower_mark_eV": -3.5, "upper_mark_eV": -0.7}}, "shares_within_0.3_eV_of_the_valence_band_top_percent": {"S 3p": 90, "Ho 5d": 5, "O 2p": 2, "the rest": 2}, "shares_within_0.3_eV_of_the_conduction_band_bottom_percent": {"Ho 5d": 79, "O 2p": 4, "S 3p": 1, "Si 3p": 1, "the rest": 15}, "shares_of_the_highest_filled_state_percent": {"S 3p": 93, "Ho 5d": 3, "O 2p": 2, "the rest": 2}, "shares_of_the_lowest_empty_state_percent": {"Ho 5d": 66, "Si 3p": 2, "O 2p": 1, "S 3p": 1, "the rest": 31}}, "ground_state": {"method": "r²SCAN", "program": "our DFT code", "energy_above_hull_meV_per_atom": 0, "magnetic_order_without_4f_moments": "none"}, "run_times": {"this_property": ["Our DFT code, r²SCAN single point with density of states (32 atoms, 48 k-points, 432-point k-mesh for the density of states): 42 s on 16 vCPUs (AMD EPYC)."]}}